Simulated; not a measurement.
{"formula": "ZrTaC", "space_group": "P3m1", "property": "orbital make-up of the electronic states", "method": {"name": "r²SCAN, with Löwdin's projections of the states", "program": "our DFT code", "known_error": "In our tests on 61 crystals, our DFT code and VASP agreed within 0.05 eV on a centre and 1 point on a share nine times in ten, but another choice of orbitals often changes a share by 10 to 60% of itself, and typically moves a centre by 0.1 eV, or by 0.3 for an early metal's d and 0.7 for a metal's p."}, "notes": ["Our DFT code projects the states on free atoms' orbitals, made orthogonal by Löwdin's method, and our own script averages over energy, so counts and shares are approximate.", "A shell's centre is the mean energy of the middle 80% of its filled states, over all its element's atoms, and its marks are the means around their 10% and 90% points. Its count includes its share of the bonds, so a formally empty shell has one too.", "Energies are from the Fermi level, and states are counted down to −17 eV. A shell may have gaps between its marks, so its centre is a mean and needn't be a level. Weight in a distant band can pull a mark far out, and the centre too.", "Densities of states are of both spins, and are converged to about 5%, except beside narrow peaks and in dips. Those at the Fermi level are averaged over about 0.1 eV, so beside a steep edge they take in its tail.", "The rest of the states lies in shells that aren't named, such as most elements' outer s, or in no orbital, as between the atoms. Most metals' empty p shells aren't projected on, so their neighbours' counts and shares take in part of that weight.", "These states are calculated without spin–orbit coupling, which would split Ta 5d."], "caution": "The crystal's structure or ground state is in some doubt; see the notes after the results.", "values": {"filled_shells": {"Zr 4d": {"electrons_per_atom": 2.9, "centre_eV": -2.3, "lower_mark_eV": -6.8, "upper_mark_eV": -0.4}, "Ta 5d": {"electrons_per_atom": 3.8, "centre_eV": -2.56, "lower_mark_eV": null, "upper_mark_eV": -0.6}, "C 2p": {"electrons_per_atom": 3.3, "centre_eV": -3.94, "lower_mark_eV": -5.4, "upper_mark_eV": -2.1}}, "states_at_the_fermi_level_per_eV_per_atom": 0.55, "mean_states_per_eV_per_atom_in_ranges_from_the_fermi_level": {"−1.5 to 0 eV": 0.73, "−0.3 to 0 eV": 0.55, "0 to 0.3 eV": 0.65, "0 to 1.5 eV": 0.41}, "shares_at_the_fermi_level_percent": {"Zr 4d": 46, "Ta 5d": 38, "C 2p": 6, "the rest": 11}, "states_at_the_fermi_level_per_eV_per_atom_of_its_element": {"Zr 4d": 0.75, "Ta 5d": 0.62, "C 2p": 0.096}}, "structure": {"cell": {"a": 3.197, "c": 5.188}, "sites": [["Zr", "1a", 0, 0, 0], ["Ta", "1b", "1/3", "2/3", 0.4936], ["C", "1c", "2/3", "1/3", 0.266]], "relaxed_in": "r²SCAN", "starting_structure": "a calculated one from the Alexandria database"}, "ground_state": {"method": "r²SCAN", "program": "our DFT code", "energy_above_hull_meV_per_atom": 93, "magnetic_order": "ferromagnetic", "kind_of_order_is_decided_in_this_method": false}, "notes_on_the_results": {"notes": ["Part of Ta 5d lies far down, among the s bands, which pull its lower mark down to −7.1 eV, so that isn't given as a value.", "Within 1.5 eV of the Fermi level the density of states, per eV and atom and averaged over about 0.1 eV, is highest (1.06) at −1.20 eV. It stays above half of that from −2.08 to −0.68 eV, which reaches beyond those 1.5 eV. Within 1.5 eV of the Fermi level it is lowest (0.19) at +0.65 eV.", "The remaining notes are on the crystal's structure and ground state.", "The magnetic order is undecided, since a rougher run with opposed spins, which are slight within the atomic spheres, ended near or below parallel spins and wasn't followed up. DFT often gives a metal weak moments that the real one lacks, so this one's may not be real."]}, "run_times": {"this_property": ["Our DFT code, r²SCAN single point with density of states (3 atoms, 1,183 k-points, 7,488-point k-mesh for the density of states, spin-polarised): 22 s on 16 vCPUs (AMD EPYC)."]}}